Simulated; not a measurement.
{"formula": "Y5W2O12", "space_group": "C2/m", "property": "surface energy and band edges", "of": {"face": "(1 1 -2)", "termination": "O, with 4 O at 0.50 Å beneath it as cut"}, "method": {"name": "r²SCAN+U (U = 3 eV on W) on a slab, with HSE06 for the band edges that are marked so", "program": "dft"}, "notes": ["The cut breaks 12.5 Y–O (2.21 to 2.49 Å) and 2.5 W–O (2.11 Å) bonds per nm², for the two new faces together.", "With a U, the d or f electrons at a face may have several states, and no other was sought.", "The slab is bare and stoichiometric. A learned potential (PET-OMat) chose its cut and starting positions, from which r²SCAN+U relaxed it, with its middle held.", "The values leave out spin–orbit coupling.", "The remaining notes are on the crystal's structure and ground state.", "A U works against bonds between atoms of Mo or W, and favours moments in their place. There are such bonds in this crystal, whose energy above the hull may therefore be much too high, unless the competing phases have them too.", "r²SCAN+U can choose the wrong magnetic order, or give one to a crystal that really has none."], "caution": "Some of these results are doubtful; see the notes after them.", "structure": {"cell": {"a": 12.304, "b": 5.716, "c": 7.526, "beta": 108.02}, "sites": [["Y", "2a", 0, 0, 0], ["Y", "4i", 0.3047, 0, 0.139], ["Y", "4i", 0.3136, 0, 0.6773], ["W", "4h", 0, 0.2175, 0.5], ["O", "4i", 0.0009, 0, 0.294], ["O", "4i", 0.4996, 0, 0.3196], ["O", "8j", 0.1549, 0.2523, 0.0749], ["O", "8j", 0.1637, 0.2563, 0.5832]], "relaxed_in": "r²SCAN+U (U = 3 eV on W)", "starting_structure": "a calculated one from the Alexandria database", "slab": {"atoms": 114, "thickness_A": 18.9, "surface_cell": {"a": 6.78, "b": 11.81, "gamma": 90.7}}}, "values": {"surface_energy_J_per_m2": null, "ionisation_energy_eV": null, "electron_affinity_eV": null}, "ground_state": {"method": "r²SCAN+U", "program": "dft", "energy_above_hull_meV_per_atom": 26, "magnetic_order": "ferromagnetic", "kind_of_order_is_decided_in_this_method": false}, "notes_on_the_results": {"notes": ["The slab, or the cell that it's set against, may not have kept the crystal's state of spins and orbitals. So its figures are unreliable, and none is given as a value.", "The remaining notes are on the crystal's structure and ground state.", "The lowest calculated mixture of competing phases rests on the fitted energy of W, with which that metal's compounds are usually off by 0.1 eV for each of its atoms, and seldom by over 0.3. Alloys and other metal-rich compounds of W are left out in r²SCAN+U, and one of them might lower the mixture.", "The magnetic order is undecided, since the lowest states are too close to rank with confidence.", "Where a spin is spread over several atoms, as here, the gap in r²SCAN+U was mostly from a tenth to nearly all of HSE06's in our tests."], "on_the_method": {"known_error": "None applies, since it gives no value."}}, "run_times": {"this_property": ["The learned potential PET-OMat, first guess at the structure, which DFT may not use (19 atoms): 14 s on 4 vCPUs (AMD EPYC).", "The learned potential PET-OMat, screening and relaxations of candidate slabs, 3 runs (at most 96 atoms): from 62 s (1 face) to 9.8 min (14 faces) on 16 vCPUs (AMD EPYC), summing to 15 min.", "r²SCAN+U relaxation in a fixed cell, 7 runs (spin-polarised, cell with vacuum): from 51 s (57 atoms, 6 k-points, 8 steps) to 9.0 min (95 atoms, 30 k-points, 9 steps) on 16 vCPUs, summing to 38 min.", "r²SCAN+U relaxation in a fixed cell (38 atoms, 9 k-points, spin-polarised, cell with vacuum, 7 steps): 5.5 min on 4 vCPUs (Intel Xeon 6975P-C).", "r²SCAN+U relaxation in a fixed cell (57 atoms, 30 k-points, spin-polarised, cell with vacuum, 2 steps): 7 s on one H100 GPU.", "r²SCAN+U single point, 4 runs (spin-polarised): from 6 s (76 atoms, 15 k-points, cell with vacuum) to 10 s (57 atoms, 56 k-points, cell with vacuum) on one H100 GPU, summing to 30 s.", "r²SCAN+U single point (19 atoms, 165 k-points, spin-polarised): 60 s on 4 vCPUs (AMD EPYC 9R45).", "r²SCAN+U single point, 11 runs (spin-polarised): from 7 s (19 atoms, 4×4×4 k-mesh) to 8.5 min (95 atoms, 56 k-points, cell with vacuum) on 16 vCPUs (AMD EPYC), summing to 34 min.", "r²SCAN+U single point with band energies (114 atoms, 15 k-points, bands at 17 k-points, spin-polarised, cell with vacuum): 5.4 min on 16 vCPUs (AMD EPYC).", "r²SCAN+U single point with band energies (19 atoms, 30 k-points, bands at 1 k-point, spin-polarised): 20 s on 4 vCPUs (AMD EPYC).", "HSE06 single point with band energies (19 atoms, 30 k-points, bands at 2 k-points, spin-polarised): 35 s on 16 vCPUs (AMD EPYC).", "HSE06 single point, 3 runs (spin-polarised, cell with vacuum): from 5.2 min (57 atoms, 9 k-points) to 12 min (76 atoms, 6 k-points) on 16 vCPUs (AMD EPYC), summing to 25 min.", "Together these used 32 vCPU-hours and 38 s of an H100.", "These runs were for 3 cuts of its faces together."]}}